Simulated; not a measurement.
{"formula": "Co2Te3O8", "space_group": "C2/c", "property": "magnetic ground state among collinear orders", "method": {"name": "r²SCAN+U (U = 2.3 eV on Co)", "program": "dft", "known_error": "On oxides and halides with a U in our tests, it told rightly whether a magnet has a net moment or is an antiferromagnet in 158 of 184, missed measured ordered moments by 0.3 μB on average, and gave an order to 10 of 11 that really have none. Its competing phases and elements may have used one too. Put on one zero, their energies agreed within 0.13 meV per atom in nine of ten, but about one magnetic run in fifty ended in another state."}, "notes": ["The moments are spins alone, and a site's is that within a sphere whose radius is about 0.4 of its atom's shortest bond.", "The values with spin–orbit coupling rest on a further run, with no atom moved and the spins started along c. All the others leave it out.", "In our tests on oxides, the gap in r²SCAN with a U missed measured ones by 0.5 eV on average, and was about as often too wide as too narrow."], "caution": "Some of these results are doubtful; see the notes after them.", "structure": {"cell": {"a": 12.778, "b": 5.213, "c": 11.626, "beta": 98.92}, "sites": [["Co", "8f", 0.2288, 0.2006, 0.3514], ["Te", "4e", 0, 0.8488, 0.25], ["Te", "8f", 0.1359, 0.1945, 0.0552], ["O", "8f", 0.0793, 0.0737, 0.3559], ["O", "8f", 0.1138, 0.1198, 0.6393], ["O", "8f", 0.1976, 0.3694, 0.1909], ["O", "8f", 0.239, 0.4898, 0.9713]], "relaxed_in": "r²SCAN+U (U = 2.3 eV on Co)", "starting_structure": "a calculated one from the Materials Project"}, "values": {"magnetic_order": "antiferromagnetic", "kind_of_order_is_decided_in_this_method": true, "net_moment_μB_per_formula_unit": 0.0, "site_moments_μB": {"Co": [2.59, -2.59]}, "with_spin_orbit": {"sizes_of_spin_moments_μB": {"Co": 2.59}}, "without_it_on_the_same_k_points": {"sizes_of_spin_moments_μB": {"Co": 2.59}}, "list_of_orders": [{"order": "the ground state's order (spins opposed in all of the Co–Co pairs at 3.45 Å, all at 3.61 Å and none at 5.96 Å)", "energy_meV_per_magnetic_atom": -15.0}, {"order": "spins opposed in none of the Co–Co pairs at 3.45 Å, all at 3.61 Å and none at 5.96 Å", "energy_meV_per_magnetic_atom": -12.5}, {"order": "spins opposed in all of the Co–Co pairs at 3.45 Å, all at 3.61 Å and all at 5.96 Å", "energy_meV_per_magnetic_atom": -12.4}, {"order": "spins opposed in none of the Co–Co pairs at 3.45 Å, all at 3.61 Å and all at 5.96 Å", "energy_meV_per_magnetic_atom": -10.0}, {"order": "parallel spins", "energy_meV_per_magnetic_atom": 0}]}, "ground_state": {"method": "r²SCAN+U", "program": "dft", "energy_above_hull_meV_per_atom": 0}, "notes_on_the_results": {"notes": ["By their coarse meshes of k-points, the list's energies can be several meV off.", "Spins are opposed in all of the Co–Co pairs at 3.45 Å and in all at 3.61 Å. The spins form alternating (1 0 −2) layers, 2.8 Å apart.", "This is the lowest state found from 12 collinear starts. The list's distances and energies, per Co, are from rougher runs with fewer k-points, on the structure relaxed from parallel spins. With the full k-points, and relaxed only where that promised a gain, this state lies 14.9 meV per Co below parallel spins. Relaxing this order promised next to no gain, so its structure is the one to which the parallel start relaxed. The list leaves out further states, from −8.3 up.", "The electrons with a U may settle in several states, and this is the lowest that a search found in this cell."]}}